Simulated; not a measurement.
{"formula": "PtSiSb", "space_group": "Pbca", "property": "lattice thermal conductivity", "of": {"temperature_K": 300}, "method": {"name": "the phonons' Boltzmann equation with three-phonon, four-phonon and isotope scattering, and wave-like tunnelling between branches, on forces from r²SCAN", "program": "The DFT code, phono3py 4.13 and FourPhonon 1.3, with our own scripts for the force constants", "known_error": "In our test of r²SCAN near 300 K on 44 crystals that are bonded in three dimensions, it lay typically 13% above single crystals' measured values and 50% above polycrystals', and one in ten was off by a factor of 2."}, "notes": ["The conductivity is a mean over directions, for the perfect lattice as it is at 0 K, whether or not that survives to this temperature.", "The force constants were fitted to the forces in 58 randomly displaced supercells, without the long-range forces of Born charges, for which the crystal's gap in r²SCAN is too narrow.", "The strongest bonds set the cubic forces' share, which says little of a loosely held atom.", "The carriers' medians are weighted by the heat that each mode carries, and that of the free path needn't be the product of the other two. These medians follow whichever modes still carry the heat, so more scattering can raise them.", "Branches are counted from the lowest at each wavevector.", "The phonons' mesh has 245 wavevectors, and a listed mode's share of the heat is that of all its equivalent wavevectors together. The modes nearest Γ also stand for the longer waves that the mesh misses, so their shares, and those of the lowest frequencies, depend on the mesh.", "Tunnelling between branches is in the conductivity, and is left out of the shares of the heat and of the medians.", "The grains' walls are taken to scatter every phonon. The values by axis within one grain include tunnelling.", "The crystal is taken as perfectly ordered, and any mixing of its elements on one kind of site, as in a solid solution, would usually lower the conductivity, and greatly if their masses differ widely.", "Wavevectors q are in the reciprocal axes of the conventional cell.", "The values leave out spin–orbit coupling."], "caution": "Some of these results are doubtful; see the notes after them.", "values": {"conductivity_W_per_m_K": 15, "conductivity_by_axis_W_per_m_K": {"a": 20, "b": 15, "c": 12}, "isotopically_pure_conductivity_W_per_m_K": 16, "conductivity_in_100_nm_grains_W_per_m_K": 7.1, "conductivity_by_axis_within_one_100_nm_grain_W_per_m_K": {"a": 9.4, "b": 6.6, "c": 5.3}, "frequency_below_which_heat_is_carried_in_100_nm_grains_cm-1": {"50%": 73, "90%": 122}, "percent_of_heat_by_the_lowest_three_branches_in_100_nm_grains": 47, "lattice_thermal_diffusivity_mm2_per_s": 8.0, "isochoric_heat_capacity_MJ_per_m3_K": 1.94, "heat_carriers": {"median_free_path_nm": 120, "median_speed_km_per_s": 2.4, "median_lifetime_ps": 49, "percent_of_heat_capacity_that_carries_half_the_heat": 1.6}, "frequency_below_which_heat_is_carried_cm-1": {"50%": 58, "90%": 105}, "percent_of_heat_by_frequency_cm-1": {"0 to 40": 23, "40 to 60": 28, "60 to 80": 25, "80 to 100": 13, "100 to 120": 6, "120 to 140": 3, "over 140": 3}, "percent_of_heat_by_branch": {"1": 21, "2": 22, "3": 21, "4": 8, "5": 8, "6": 3, "7 to 72": 18}, "modes_that_carry_the_most_heat": [{"branch": 3, "at": "q = (1/7, 0, 1/5)", "equivalent_wavevectors": 4, "frequency_cm-1": 46, "speed_km_per_s": 4.6, "lifetime_ps": 80, "percent_of_heat": 2.5}, {"branch": 3, "at": "q = (0, 1/7, 0)", "equivalent_wavevectors": 2, "frequency_cm-1": 39, "speed_km_per_s": 5.0, "lifetime_ps": 100, "percent_of_heat": 2.4}, {"branch": 3, "at": "q = (1/7, 0, 0)", "equivalent_wavevectors": 2, "frequency_cm-1": 41, "speed_km_per_s": 5.1, "lifetime_ps": 83, "percent_of_heat": 2.1}, {"branch": 3, "at": "q = (1/7, 1/7, 0)", "equivalent_wavevectors": 4, "frequency_cm-1": 54, "speed_km_per_s": 4.7, "lifetime_ps": 62, "percent_of_heat": 2.1}, {"branch": 3, "at": "q = (1/7, 1/7, 1/5)", "equivalent_wavevectors": 8, "frequency_cm-1": 58, "speed_km_per_s": 3.8, "lifetime_ps": 52, "percent_of_heat": 2.0}, {"branch": 3, "at": "q = (0, 1/7, 1/5)", "equivalent_wavevectors": 4, "frequency_cm-1": 45, "speed_km_per_s": 4.5, "lifetime_ps": 68, "percent_of_heat": 2.0}, {"branch": 1, "at": "q = (1/7, 1/7, 1/5)", "equivalent_wavevectors": 8, "frequency_cm-1": 34, "speed_km_per_s": 2.7, "lifetime_ps": 84, "percent_of_heat": 1.7}, {"branch": 2, "at": "q = (1/7, 1/7, 1/5)", "equivalent_wavevectors": 8, "frequency_cm-1": 37, "speed_km_per_s": 2.8, "lifetime_ps": 72, "percent_of_heat": 1.6}], "heat_capacity_weighted_anharmonic_linewidth_percent_of_frequency": 0.49, "cubic_forces_at_classical_thermal_displacements_percent_of_harmonic": 15, "four_phonon_percent_of_heat_carrying_phonons_scattering": 3, "tunnelling_percent_of_conductivity": 1}, "structure": {"cell": {"a": 6.358, "b": 6.375, "c": 11.552}, "sites": [["Pt", "8c", 0.0114, 0.1188, 0.1064], ["Si", "8c", 0.1449, 0.7344, 0.5739], ["Sb", "8c", 0.1161, 0.0066, 0.3271]], "relaxed_in": "r²SCAN", "starting_structure": "a measured one from the Crystallography Open Database"}, "ground_state": {"method": "r²SCAN", "program": "dft", "energy_above_hull_meV_per_atom": 0, "magnetic_order": "none"}, "notes_on_the_results": {"notes": ["The conductivity would be 4% higher without four-phonon scattering, and unchanged in the relaxation-time approximation.", "Our own correction for the longest sound waves, which phono3py's mesh samples poorly, gives 12% of the conductivity.", "By the fitted force constants, the lowest optical mode at Γ is 54 cm⁻¹, moving the atoms mostly along b, with 60% of its kinetic energy on Pt and 31% on Sb; and the lowest mode of the waves that double the cell, at q = (0, 0, 1/2), is 35 cm⁻¹, moving the atoms mostly along b, with 57% of its kinetic energy on Pt and 35% on Sb. Under 40 cm⁻¹ the fit can be off by tens of cm⁻¹, and can hide a weak instability. A mode can be low because its atoms are heavy, so these shares needn't show which atom is held most loosely.", "A separate calculation of its harmonic spectrum, by frozen waves, found no imaginary mode at its own wavevectors.", "The remaining notes are on the crystal's structure and ground state.", "The ground state's band edges weren't searched for again with spin–orbit coupling, so its gap with that may be too wide.", "Without spin–orbit coupling, a narrow gap in r²SCAN of a compound of Sb, Te, Hg or Tl can be too wide as well as too narrow."]}, "run_times": {"this_property": ["Drawing of randomly displaced supercells: 2 s on 4 vCPUs (Intel Xeon).", "r²SCAN single point, 29 runs: from 41 s (72 atoms, 18 k-points) to 2.9 min (120 atoms, 36 k-points) on 16 vCPUs, summing to 45 min.", "r²SCAN single point, 31 runs: from 71 s (72 atoms, 12 k-points) to 7.6 min (96 atoms, 12 k-points) on 4 vCPUs, summing to 99 min.", "r²SCAN single point, 2 runs (120 atoms): 5 s (12 k-points) and 6 s (18 k-points) on one H100 GPU.", "phono3py and FourPhonon, phonon Boltzmann transport with three-phonon scattering and randomly sampled four-phonon processes, after a fit of force constants to given forces (24 atoms, 245 three-phonon q-points): 5.3 min on 16 vCPUs (AMD EPYC).", "Together these used 20 vCPU-hours and 10 s of an H100."]}}